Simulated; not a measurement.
{"formula": "SrNi(CN)4·5H2O", "space_group": "C2/m", "property": "lattice thermal conductivity", "of": {"temperature_K": 300}, "method": {"name": "the phonons' Boltzmann equation with three-phonon, four-phonon and isotope scattering, and wave-like tunnelling between branches, on forces from r²SCAN+rVV10", "program": "The DFT code, phono3py 4.13 and FourPhonon 1.3, with our own scripts for the force constants", "known_error": "In our tests near 300 K, some in PBEsol, crystals that were too anharmonic for this method or had imaginary modes came out at 0.3 to 4 times the measured value."}, "notes": ["An element's sites are numbered in the order in which the structure lists them.", "Wavevectors q are in the reciprocal axes of the conventional cell.", "The remaining notes are on the crystal's structure and ground state.", "The gap in r²SCAN+rVV10 is typically 20 to 30% too narrow, by our tests."], "caution": "Some of these results are doubtful; see the notes after them.", "structure": {"cell": {"a": 10.313, "b": 15.148, "c": 6.834, "beta": 97.14}, "sites": [["Sr", "4g", 0, 0.3716, 0], ["Ni", "2a", 0, 0, 0], ["Ni", "2c", 0, 0, 0.5], ["C", "4g", 0, 0.1208, 0], ["C", "4h", 0, 0.121, 0.5], ["C", "4i", 0.173, 0, 0.4742], ["C", "4i", 0.1732, 0, 0.9655], ["O", "4i", 0.4934, 0, 0.2514], ["O", "8j", 0.1534, 0.3193, 0.3156], ["O", "8j", 0.188, 0.3232, 0.8021], ["N", "4g", 0, 0.1975, 0], ["N", "4h", 0, 0.1978, 0.5], ["N", "4i", 0.2845, 0, 0.9508], ["N", "4i", 0.2849, 0, 0.4653], ["H", "4i", 0.4165, 0, 0.3229], ["H", "4i", 0.4297, 0, 0.6496], ["H", "8j", 0.1024, 0.2789, 0.3889], ["H", "8j", 0.1902, 0.3619, 0.4124], ["H", "8j", 0.2157, 0.2641, 0.7694], ["H", "8j", 0.2693, 0.3534, 0.8428]], "relaxed_in": "r²SCAN+rVV10", "starting_structure": "a measured one from the Crystallography Open Database"}, "values": {"conductivity_W_per_m_K": null}, "ground_state": {"method": "r²SCAN+rVV10", "program": "dft", "energy_above_hull_meV_per_atom": 178, "magnetic_order": "none"}, "notes_on_the_results": {"notes": ["The conductivity isn't settled, since at 300 K the calculated widths of its phonons are on average 97.7% of their frequencies, counting none as over 100%, and we trust this perturbation theory only up to 8%. Without four-phonon scattering, whose calculated rates are unsure once they are so high, the mean width would be 12.6%. The fitted force constants give no imaginary phonon.", "Much of the heat would pass by tunnelling between modes, which this method overestimates in a crystal of weakly bound layers, chains or molecules. The solution itself came to 3.09 W/(m K), as a mean over directions. That and the figures below may be far off, and count as no values. In our tests, crystals that were too anharmonic mostly came out at 0.4 to 0.9 times their measured conductivities, but CuI at 4 times. The force constants were fitted to the forces in 70 randomly displaced supercells, with Born charges found by perturbation theory with r²SCAN.", "By direction, the solution came to 3.26 W/(m K) along a, 4.35 along b and 1.60 along c. The lowest isn't settled, since much of it is tunnelling between modes, which this method overestimates across weakly bound layers or chains.", "The heat capacity is 2.32 MJ/(m³ K). In displacements as large as classical thermal motion's, the cubic forces are 19% of the harmonic ones. The strongest bonds set that figure, which says little of a loosely held atom. Over all the modes, most of which carry little heat, the phonons' widths are on average 97.7% of their frequencies, and would be 12.6% without four-phonon scattering. Four-phonon collisions make 97% of the scattering of those that carry the heat.", "Half of the heat is carried by phonons below 43 cm⁻¹, and nine tenths below 224, in a spectrum that reaches 3782 and whose widest gap runs from 2219 to 3373. Half is carried by free paths of over 0.03 nm, in modes that hold 0.68% of the heat capacity. Half is carried by phonons that are faster than 1.5 km/s, and half by those that live longer than 0.02 ps. These medians follow whichever modes still carry the heat, so more scattering can raise them.", "By frequency, in steps of 100 cm⁻¹ from zero, the shares of the heat are 71, 17, 3, 1, 1, 2 and 1%, with 4% above 700. By branch, counted from the lowest at each wavevector, the first 6 carry 18, 17, 6, 1, 13 and 6%, and the other 144 together 39%.", "These are the 8 modes with the largest shares of the heat on this mesh of 90 wavevectors, each with its number of equivalent wavevectors, its frequency, speed and lifetime, and their joint share: branch 5 at q = (0, 1/3, 0), ×2, 43 cm⁻¹, 4.7 km/s, 0.06 ps, 11.6%; branch 1 at q = (0, 0, 1/5), ×2, 12 cm⁻¹, 1.6 km/s, 0.23 ps, 7.5%; branch 3 at q = (0, 0, 1/5), ×2, 34 cm⁻¹, 3.1 km/s, 0.03 ps, 4.7%; branch 2 at q = (0, 1/3, 0), ×2, 15 cm⁻¹, 1.9 km/s, 0.09 ps, 3.1%; branch 2 at q = (1/3, 0, 0), ×2, 21 cm⁻¹, 1.7 km/s, 0.07 ps, 2.9%; branch 2 at q = (0, 0, 1/5), ×2, 12 cm⁻¹, 2.6 km/s, 0.03 ps, 2.8%; branch 6 at q = (1/3, 0, 0), ×2, 53 cm⁻¹, 2.4 km/s, 0.03 ps, 2.6%; branch 1 at q = (1/3, 0, 0), ×2, 11 cm⁻¹, 1.7 km/s, 0.05 ps, 2.2%. The modes nearest Γ also stand for the longer waves that the mesh misses, so their shares, and those of the lowest frequencies, depend on the mesh. The four-phonon rates are sampled at random, so the lifetime and share of a mode that is scattered mostly that way can be far off.", "It would be 6% higher without four-phonon scattering, the same with one isotope of each element, and the same by relaxation times. Tunnelling between modes gives 100% of it, or 3.1 W/(m K), which is left out of the shares of the heat above. In grains of 100 nm, whose walls scatter every phonon, it is 3.09 W/(m K), or 100% as much. That includes 3.1 W/(m K) of tunnelling, which was calculated again with the walls' scattering added to the modes' widths. Of the heat in those grains, tunnelling aside, half is carried below 43 cm⁻¹ and nine tenths below 224, and the lowest three branches carry 41%. Tunnelling isn't calculated again for the mean values without four-phonon scattering and with one isotope of each element, but is held at 3.1 W/(m K).", "By the fitted force constants, the lowest optical mode at Γ is 33 cm⁻¹, with 32% of its kinetic energy on N (14% on N2 and 14% on N1), 25% on O (15% on O2) and 23% on Sr; and the lowest mode of the waves that double the cell, at q = (1/2, 1/2, 0), is 12 cm⁻¹, moving the atoms mostly along c, with 37% of its kinetic energy on Sr, 28% on O (12% on O2) and 24% on N. Under 40 cm⁻¹ the fit can be off by tens of cm⁻¹, and can hide a weak instability. A mode can be low because its atoms are heavy, so these shares needn't show which atom is held most loosely.", "At 300 K its phonons are strongly damped. Heat then also shifts their frequencies, which is left out, and can change the value by a third or more. The widths and the four-phonon share may be too high, and the conductivity too low, since the crystal has stiff bonds, with phonons up to 3782 cm⁻¹, and where such bonds swing, as in a molecular ion, this method can overstate four-phonon scattering. Hydrogen's zero-point motion is large, and its effect on the force constants is left out. In our test, r²SCAN gave LiH 1.5 times its measured conductivity, and NaH 3 times a pressed pellet's.", "In its harmonic spectrum, by frozen waves, a mode at Γ or on the zone's boundary is too soft, beside the calculation's noise, to be sure of its frequency or that it's real.", "The remaining notes are on the crystal's structure and ground state.", "Its volume ends 5% smaller than in the measured structure from which it began. The calculation leaves out thermal and zero-point expansion."]}, "run_times": {"this_property": ["Drawing of randomly displaced supercells: 9 s on 4 vCPUs (Intel Xeon).", "r²SCAN+rVV10 single point, 74 runs: from 9 s (200 atoms, 2 k-points) to 55 s (250 atoms, 4 k-points) on 16 vCPUs, summing to 28 min.", "r²SCAN DFPT permittivity and Born charges with their ground state (50 atoms, 30 k-points, further k-points of its own for the field's response): 4.2 min on 16 vCPUs (Intel Xeon).", "phono3py and FourPhonon, phonon Boltzmann transport with three-phonon scattering and randomly sampled four-phonon processes, after a fit of force constants to given forces (50 atoms, 90 three-phonon q-points): 25 min on 16 vCPUs (AMD EPYC).", "Together these used 15 vCPU-hours."]}}